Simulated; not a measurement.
{"film": "amorphous In–Ga–Zn oxide (In:Ga:Zn = 2:3:1)", "defect": "one H in an oxygen vacancy", "method": "Plane-wave PAW DFT in VASP 6.6.1, with the potentials In_d, Ga_d_GW, Zn, O and H, at 450 eV, in a periodic amorphous cell of about 72 metal atoms, made self-consistent at the one k-point (¼, ¼, ¼). Each run begins with a rough one in PBEsol, which in a charged cell gives a BRMIX warning, as it starts from neutral atoms. Every run is a single point at a structure that r²SCAN relaxed in our DFT code, in a cell that a learned potential had quenched. A defect's structure is a minimum from a search about one site. It needn't be the lowest there, nor its charge the stable one. The cell has one defect for about 100 O, and a uniform background cancels any charge. Its O are matched to the perfect film's by the least movement, which also names any vacant site, and a distance from the defect is from the nearest of that site and its H. r²SCAN and LAK are meta-GGAs, and HSE06 is a screened hybrid. A shift is a core electron's binding energy, as XPS sees it, less its element's mean in the perfect cell. An initial-state shift has no hole, and is that of the depth of r²SCAN's 1s level, for the metals too. A shift with the hole comes from the cost in total energy of taking an electron from one atom's O 1s, In 3d, Ga 2p or Zn 2p shell and out of the cell, while the valence electrons relax, without spin, and the atoms and the other core electrons are held. That cost less the 1s level's depth is set against its mean over eight O, or two atoms of that metal, drawn at random from the perfect cell, and the difference is added to the initial-state shift. A defect's cell is aligned with the perfect one on the levels of the half of the atoms that lie furthest from the defect. The atoms described are any hydroxyl's O, the nearest metal to any H on metal and, where electrons are trapped, the nearby metal or pair of metals whose spheres gain most s electrons in r²SCAN. Beside an H, those must also match the metals that hold the electrons in our DFT code. If that leaves no O or no metal, the most changed one is added, which is that within 4 Å whose 1s level the defect moves most, up or down. In, Ga and Zn count as bonded to O within 2.65, 2.35 and 2.5 Å, and to H within 2.45, 2.2 and 2.25, and H to O within 1.3.", "film's_making": "The film is modelled by 8 cubic, periodic and stoichiometric cells of 174 atoms, with no surface and no hydrogen of their own. A learned potential cooled each from a melt, at 10 K/ps from 1,900 to 700 K, at no pressure. r²SCAN relaxed the cells to zero pressure, though a cube keeps a shear stress of about 1 GPa, and aged them: it put a vacancy (neutral, and +2) or a proton at each O, or a hydride beside each metal atom, relaxed, undid that and relaxed again, and kept any form that was over 0.04 eV lower with no O–O or metal–metal bond. A wider search can still find lower ones. A sputtered or ALD film isn't made so, and its structure may differ.", "known_errors": "An initial-state shift can have the wrong sign beside a defect: in our first 450 or so defects, r²SCAN's hole added 0.4 to 1.0 eV at a hydroxyl, and took 0.3 to 1.0 eV from a metal with trapped electrons, 0.2 ± 0.1 from a hydride's metal and 0.1 ± 0.2 from an O beside a vacancy. Beside a charged defect that was alone, with no free carriers, the shifts would be roughly 0.2 eV higher for each positive charge and lower for each negative one, which can be 100% of them, and that isn't added. The few drawn atoms leave the zero of the shifts with a hole unsure by about 0.04 eV, or 8% of a shift of 0.5 eV. In five defects' cells, a cutoff of 600 eV or four k-points moved r²SCAN's shifts by at most 0.01 eV, or 2% of their mean size. Between gases, such shifts were within about 5% of those of PySCF with all electrons, though each metal had only two or three gases. No larger cell was tried, and no second code has repeated a film.", "lab_check": "Against hydroxyls' measured O 1s shifts in eight crystalline hydroxides and oxyhydroxides, r²SCAN's were 14% (0.16 eV) off on average, mostly too small, which passes our bar of 25%. LAK's and HSE06's were 12% off. In amorphous InGaZnO₄, ZnGa₂O₄ and ZnAl₂O₄, seven separations of O 1s from a metal's line, less the same in that metal's own oxide, were 92% (0.23 eV) off in r²SCAN, which misses that bar, though the sources themselves scatter by 0.1 to 0.3 eV. The shifts of metal–metal bonds in GaSe and InSe had the right sign and were 33% too small, but are too few for a test. No shift at a vacancy or a hydride was checked.", "series": "XPS shifts: single H atoms in oxygen vacancies in amorphous In–Ga–Zn oxide (In:Ga:Zn = 2:3:1)", "cell": {"name": "cell 6, site 72", "atoms_with_no_defect": "In24 Ga36 Zn12 O102", "side_Å": 13.13, "film's_density_g/cm³": 5.81}, "charge": "−1", "hydrogen_is": "H on metal", "metals_about_the_vacant_site_in_the_perfect_film": "InGa2", "atoms_within_4_Å_of_the_defect_or_described_below,_by_their_numbers_in_this_cell,_xyz_in_Å": "the vacant site: -1.22 -1.22 -1.17; H 173: 0.00 0.00 0.00; Ga 46: -1.66 -0.69 -2.56; Ga 54: -2.39 -1.99 -0.43; In 20: 1.41 0.55 0.99; In 16: 0.83 -2.00 -0.53; O 85: -0.88 -2.79 0.63; O 140: 2.16 -0.42 -1.17; O 147: -0.90 -0.21 2.43; O 159: 1.32 -1.57 1.65; O 116: -2.18 1.08 -2.31; O 166: 0.36 2.03 -1.88; O 78: -0.16 -0.68 -3.71; O 151: 0.94 -2.74 -2.50; O 149: -3.09 -1.32 -3.63; O 114: -3.53 -3.28 -1.22; O 142: -3.66 -1.50 0.91; Ga 42: -0.48 -2.05 2.48; O 167: 1.81 2.68 0.56; Ga 47: -4.35 -2.09 -2.46; O 162: 1.29 1.36 2.99; In 15: 1.46 0.85 -3.13; O 143: -4.69 -0.43 -1.64; Ga 43: 0.94 3.43 -0.86; Ga 41: -1.47 2.78 -2.03; O 139: 3.60 0.76 1.08; Ga 32: 0.87 -2.33 -4.26; In 17: -3.05 -0.30 2.57", "about_this_form": ["Its H is bonded as at charge +1, and metals nearby trap the two further electrons. Except in Ga-rich films with no In, such forms nearly always lie over their site's form at +1 in HSE06, even with the Fermi level at the conduction edge."], "atoms": [{"line": "O 1s of atom 140", "is": "the most changed O within 4 Å", "neighbours_(and_how_many_O_each_metal_has)": "Ga at 1.84 Å (4 O), In at 2.17 Å (5 O), In at 2.44 Å (6 O), In at 2.49 Å (5 O)", "from_the_defect_Å": 2.49, "in_the_perfect_film": "Ga at 1.89 Å (4 O), In at 2.18 Å (6 O), In at 2.19 Å (5 O)", "moved_from_there_Å": 0.28, "initial-state_shift_in_r²SCAN_eV": -0.1, "of_which_the_change_from_the_perfect_film_eV": -0.4, "shift_with_the_hole_eV": {"r²SCAN": -0.34, "LAK": -0.34, "HSE06": -0.37}}, {"line": "In 3d of atom 20", "is": "the nearest metal to an H on metal", "neighbours": "O at 2.16, 2.20, 2.21, 2.22 and 2.49 Å; H at 1.81 Å; nearest metal Ga at 3.02 Å", "from_the_defect_Å": 1.81, "in_the_perfect_film": "O at 2.11, 2.13, 2.13, 2.18 and 2.19 Å; nearest metal Ga at 2.95 Å", "moved_from_there_Å": 0.33, "initial-state_shift_in_r²SCAN_eV": 0.31, "of_which_the_change_from_the_perfect_film_eV": -0.3, "shift_with_the_hole_eV": {"r²SCAN": 0.13, "LAK": 0.15, "HSE06": 0.11}}, {"line": "Ga 2p of atom 54", "is": "a metal with a share of the trapped electrons", "neighbours": "O at 1.89, 1.91 and 2.01 Å; nearest metal Ga at 2.60 Å", "from_the_defect_Å": 1.58, "in_the_perfect_film": "O at 1.84, 1.84, 1.84 and 1.92 Å; nearest metal Ga at 2.93 Å", "moved_from_there_Å": 0.34, "s_electrons_gained_in_r²SCAN": 0.1, "initial-state_shift_in_r²SCAN_eV": 0.49, "of_which_the_change_from_the_perfect_film_eV": 0.05, "shift_with_the_hole_eV": {"r²SCAN": 0.02, "LAK": 0.02, "HSE06": 0.0}}, {"line": "Ga 2p of atom 46", "is": "a metal with a share of the trapped electrons", "neighbours": "O at 1.87, 1.89 and 1.90 Å; nearest metal Ga at 2.60 Å", "from_the_defect_Å": 1.55, "in_the_perfect_film": "O at 1.83, 1.84, 1.85 and 1.85 Å; nearest metal Ga at 3.14 Å", "moved_from_there_Å": 0.34, "s_electrons_gained_in_r²SCAN": 0.07, "initial-state_shift_in_r²SCAN_eV": 0.04, "of_which_the_change_from_the_perfect_film_eV": 0.26, "shift_with_the_hole_eV": {"r²SCAN": -0.42, "LAK": -0.46, "HSE06": -0.45}}], "other_atoms_within_4_Å": {"columns": "the atom (and its neighbours), its distance from the defect in Å, its initial-state shift in r²SCAN, and the change in that from the perfect film, in eV", "rows": ["In 16 (5 O and 1 H, was 6 O) 2.23 0.45 0.30", "O 85 (InGa2Zn) 2.41 1.22 0.14", "O 147 (InGa2) 2.60 0.03 -0.12", "O 159 (In2Ga2) 2.63 0.21 -0.24", "O 116 (InGa2) 2.74 -0.28 -0.02", "O 166 (InGa2) 2.79 -0.39 -0.17", "O 78 (In2Ga2) 2.81 -0.12 0.02", "O 151 (InGa2) 2.96 -0.51 0.27", "O 149 (Ga3) 3.09 -0.16 -0.15", "O 114 (InGa2) 3.10 0.08 -0.17", "O 142 (InGa2) 3.22 0.23 -0.14", "Ga 42 (5 O) 3.25 0.58 0.08", "O 167 (InGa2) 3.28 0.45 -0.07", "Ga 47 (4 O) 3.50 0.11 0.00", "O 162 (In2GaZn) 3.53 0.29 -0.04", "In 15 (6 O, was 5 O) 3.56 -0.16 -0.15", "O 143 (InGa2) 3.59 -0.24 -0.01", "Ga 43 (4 O) 3.66 -0.05 -0.09", "Ga 41 (5 O) 3.74 -0.48 -0.02", "O 139 (In2Ga) 3.83 -0.01 -0.10", "Ga 32 (5 O) 3.90 -0.26 0.14", "In 17 (6 O) 3.99 0.14 0.06"]}, "initial-state_shifts_in_r²SCAN_of_the_cell's_101_O": {"mean_change_from_the_perfect_film_of_the_15_within_4_Å_eV": -0.08, "greatest_eV": {"here": 1.22, "at_the_same_sites_in_the_perfect_film": 1.09}, "number_over_+0.8_eV": {"here": 1, "at_the_same_sites_in_the_perfect_film": 1}}, "rough_addition_to_the_shifts_beside_the_defect_if_it_were_alone,_with_no_background_or_free_carriers,_as_a_point_charge_in_the_film's_calculated_static_permittivity_eV": -0.2, "mean_seconds_for_one_hole_on_16_vCPUs,_with_the_last_two_starting_from_r²SCAN's_orbitals": {"the start in PBEsol": 282, "r²SCAN": 435, "LAK": 541, "HSE06": 3179}, "run_times": ["r²SCAN ground state, with core levels and field gradients, in VASP, 2 runs (174 atoms): 623 to 710 s each on 16 vCPUs (AMD EPYC, Intel Xeon).", "single points with a core hole in r²SCAN, then LAK, then HSE06, in VASP, 4 runs (174 atoms): 4,206 to 5,086 s each on 16 vCPUs (AMD EPYC, Intel Xeon).", "LAK ground state, with core levels and field gradients, in VASP (174 atoms): 543 s on 16 vCPUs (Intel Xeon).", "HSE06 ground state, with core levels and field gradients, in VASP (174 atoms): 4,222 s on 16 vCPUs (AMD EPYC)."]}